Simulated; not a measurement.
{"film": "amorphous In–Ga oxide (In:Ga = 3:1)", "defect": "one Cl in place of an O", "series": "Cl atoms in place of O in amorphous In–Ga oxide (In:Ga = 3:1), from site to site", "method": "Plane-wave PAW DFT in our DFT code, at the one k-point (¼, ¼, ¼) and at the film's own fixed lattice. r²SCAN found the structures, with the middle of a smooth cutoff at 330 eV in the searches and then at 540 eV. HSE06, DD-PBE0 and HISS are single points at those structures, at 510 eV. DD-PBE0 has 1/ε∞ = 0.255 of exact exchange, by the film's calculated ε∞, and HISS is a double range-separated hybrid. An even number of electrons was relaxed without spin, and then tested for a lower magnetic state in r²SCAN, but not in the hybrids. \"HSE06, relaxed\" is no single point, but has each structure converged again in HSE06. At each charge DFT relaxed starting structures about the site. Where a first round of those gave a form of the wanted sort, with an even number of electrons, a learned potential proposed more. The lowest form of that sort was taken, which needn't be the lowest in the cell. Where hops were searched, it then settled, step by step, into any lower minimum that it reaches with its charge kept, either over less than 0.2 eV or, if that minimum is no hop away, by a way no higher than its lowest hop. The film wasn't annealed about it. At +1 it's the ion Cl⁻ at the chosen O's site, or within 2.5 Å of it. At −1, r²SCAN searched for a form that traps two further electrons on metals, of which one lies within 4.2 Å of that site or of the ion. Where there is none, or the level (+1/−1) lies over the conduction edge, it's a shallow donor as far as this search shows, and any such trap is at most metastable. Its starts had the ion at or beside its site, so that form and level are for an ion that has had no time to diffuse away. Parting into a neutral vacancy and a distant ion is often lower, and is estimated apart, where both were calculated. That adds the vacancy's formation energy to that of the added ion that is its cell's lowest in r²SCAN, with no interaction or barrier. Charge 0 wasn't searched, since all three traps of one electron that we tested gave it to the band in a larger cell. A formation energy has the Fermi level at the same method's conduction edge, counts Cl from ½Cl₂ and O from ½O₂ at rest, and has Kumagai and Oba's correction for a charge's images. A level (q/q′) is the Fermi level at which those charges' lowest forms tie. Unless they say otherwise, levels are counted from the same method's conduction edge in the perfect cell, with its atoms at rest, so a positive one is in the band. The valence edge is that cell's highest filled level, and a level under it means that the holes would rather be in the band. Two charges' forms may lie at different places, and what is calculated from both then includes the energy of that move. The edges are from a 2×2×2 mesh through Γ. Electrons that spread over more than a quarter of the atoms are the band's, and give no value. Atoms' charges and spins, lengths and harmonic wavenumbers are r²SCAN's, the last with all but the defect's own atoms held. A free energy adds the ideal gases, those atoms' modes and an O₂'s spin states, less the chosen O's three modes for each O of the film that those atoms include or replace, and no other change in the film's vibrations or edges. To see whether the glass itself had relaxed, each of r²SCAN's forms was undone and relaxed, which can miss a gain. A form one hop away wasn't, and may include one. It's the end of a hop that was recorded, and others may end lower. In, Ga and Zn count as bonded to O, F or N within 2.65, 2.35 and 2.5 Å, and to Cl within 0.35 more. Two anions are bonded within 2.1 Å, or 2.3 with Cl. A metal's count of O leaves out an added O₂. Its bond to O is broken or made if it passes that length by 0.15 Å on both sides. Coordinates are in Å from the middle of the defect's anions, or from the O that has most of a lone hole, as are a form's distances to the chosen site and to other forms. The film's change leaves out any atom that is added or taken out, with its bonds.", "film's_making": "The film is modelled by 8 cubic, periodic and stoichiometric cells of 180 atoms, with no surface and no hydrogen of their own. A learned potential cooled each from a melt, at 10 K/ps from 1,900 to 700 K, at no pressure. r²SCAN relaxed the cells to zero pressure, though a cube keeps a shear stress of about 1 GPa, and aged them: it put a vacancy (neutral, and +2) or a proton at each O, or a hydride beside each metal atom, relaxed, undid that and relaxed again, and kept any form that was over 0.04 eV lower with no O–O or metal–metal bond. A wider search can still find lower ones. A sputtered or ALD film isn't made so, and its structure may differ.", "known_errors": "At 30 sites of ten such defects in three compositions, r²SCAN's search was repeated with up to twice the starts and other random shakes. Of their 55 forms, 51 kept their energy within 0.05 eV. The other four differed by 0.3 to 0.5 eV (20 to 35% of r²SCAN's mean gap), two each way, so a search can miss a lower form. The two that fell were among the five traps beside F or Cl, so the level (+1/−1) may well be too high, there by 0.15 eV. In cells four times as large, relaxed again in r²SCAN at the lower cutoff and with no new search, 55 formation energies moved by 0.13 eV, and 39 levels by 0.12 (root mean squares; both about 9% of that gap). Those of charged added O, of two holes and of two trapped electrons moved by up to 0.5. At the same structures, 16 r²SCAN levels differed in VASP by 0.04 eV, and 47 formation energies by 0.08 (root mean squares; 3 and 6% of that gap). At 15 sites this defect's formation energy at +1 was higher there, by 0.13 eV (9%) on average, for a reason that we haven't traced. From each method's conduction edge, 27 two-electron levels of added O, and of N, F or Cl in an O's place, lay on average 0.60 eV higher in r²SCAN than in the RPA with G₀W₀'s edge, and 0.42 higher in HSE06 (20 and 14% of G₀W₀'s gap). DD-PBE0's and HISS's differed from the RPA's by 2 and 4% of it (root mean squares).", "lab_check": "No energy or level of this defect in an amorphous film was compared with a measurement, so those and their trends with composition are unchecked. In crystals, the enthalpies of making ZnCl₂, GaCl₃ and InCl₃ from their metals' oxides and Cl₂, with O₂ given off, were compared with measured ones, at 298 K and with r²SCAN's harmonic modes. HSE06's were 0.06 eV off for each Cl (a root mean square; 25% of these small enthalpies), within our bar of 0.2 eV, r²SCAN's 28%, DD-PBE0's 24% and HISS's 9%. HSE06's changes between metals were off by 12% of the measured changes, within our bar of 50%. None has dispersion, which would lower these open crystals, so errors may cancel there. HSE06's gap of amorphous InGaZnO₄ is 21% under measured ones, and DD-PBE0's and HISS's are 8 to 9% over.", "cell": {"atoms": "In54 Ga18 O108", "side_Å": 13.35, "film's_density_g/cm³": 6.51}, "site": "cell 3, site 142 (InGa2), an O that was chosen at random, apart from its cell's others", "that_O_in_the_perfect_film": {"its_metals_(and_how_many_O_each_has)": "Ga at 1.84 Å (4 O), Ga at 1.88 Å (4 O), In at 2.18 Å (6 O)", "Bader_charge_e": -1.31, "electron's_potential_energy_over_the_mean_at_O_eV": -0.38, "atoms_within_3.5_Å_of_it_xyz": "O 0.00 0.00 0.00; Ga -0.38 0.97 1.52; Ga 1.72 0.69 -0.30; In -1.66 0.33 -1.38; O 1.35 1.29 2.02; O -0.15 1.56 -2.37; O -1.41 -0.05 2.62; O -0.79 -1.41 -2.51; O 1.65 2.49 -0.53; O -2.85 -1.04 -0.31; O 2.28 0.08 -2.10; In -2.15 -1.81 1.44; O 3.16 -0.31 0.35; Ga -0.12 -2.88 -1.51; O -0.93 2.71 1.60; O -2.83 1.80 -0.37; O -1.25 -3.23 -0.15; In 0.71 -0.21 -3.40; O 1.61 -2.92 -1.04"}, "cell's_gap_eV": {"r²SCAN": 1.28, "HSE06": 2.26, "DD-PBE0": 3.0, "HISS": 3.2, "HSE06, relaxed": 2.31}, "calculated_static_permittivity_in_the_correction": 15.0, "charges": [{"charge": "+1", "starting_structures": "32", "it_is": "a chloride ion", "its_anions": [{"atom": "Cl", "its_metals_(and_how_many_O_each_has)": "Ga at 2.33 Å (4 O), Ga at 2.67 Å (4 O), In at 2.80 Å (5 O), In at 2.91 Å (6 O)", "Bader_charge_e": -0.67}], "from_the_chosen_site_Å": 0.94, "film's_change": {"furthest_move": "O by 1.26 Å", "move_over_0.5_Å": "3 O", "bonds_broken": "2 In–O", "bonds_made": "1 In–O and 1 Ga–O"}, "atoms_within_3.5_Å_xyz": "Cl 0.00 0.00 0.00; Ga 1.65 1.62 -0.30; Ga -0.80 2.18 1.32; Ga -0.42 -2.07 -1.81; In -1.93 1.15 -1.66; O 1.04 2.11 1.58; O 1.32 -2.16 -1.36; In -2.51 -0.80 1.24; O -1.76 -2.30 -0.59; O -1.08 -0.55 -2.80; O -1.67 0.96 2.42; O 2.00 0.93 -2.25; O -1.93 2.53 -0.10; O 3.13 0.62 0.11; O -3.25 -0.01 -0.54; O -0.98 -1.89 2.66; In 2.96 -0.87 -1.58", "its_own_atoms'_wavenumbers_cm⁻¹": [279, 220, 160], "formation_energy_eV": {"r²SCAN": 1.99, "HSE06": 2.25, "DD-PBE0": 2.57, "HISS": 2.79, "HSE06, relaxed": 2.28}, "of_which_the_images'_correction_in_r²SCAN_eV": 0.09, "to_add_for_a_free_energy_eV": {"against": "1 bar of Cl₂ and 0.2 bar of O₂", "100 °C": -0.05}}, {"charge": "−1", "starting_structures": "43, of which 27 shared their charge with a band, or had no bond to hold it", "it_is": "a chloride ion, with two electrons trapped near it", "its_anions": [{"atom": "Cl", "its_metals_(and_how_many_O_each_has)": "Ga at 2.49 Å (4 O)", "Bader_charge_e": -0.7}], "trapped_electrons": {"of_the_highest_filled_level": "Ga with 3 O has 22% (and gains 0.71 e), In with 5 O has 13% (and gains 0.36 e)", "closest_of_those_metals": "Ga–In at 2.68 Å, against 3.24 in the perfect film"}, "from_the_chosen_site_Å": 1.86, "film's_change": {"furthest_move": "In by 0.54 Å", "move_over_0.5_Å": "1 In", "bonds_broken": "1 In–O", "bonds_made": "1 In–O"}, "atoms_within_3.5_Å_xyz": "Cl 0.00 0.00 0.00; Ga 0.93 2.14 -0.85; O 0.73 -1.64 -2.14; Ga -1.46 2.43 0.43; O 0.35 2.70 1.05; Ga -1.04 -1.48 -2.29; O 2.57 1.35 -0.46; O -2.26 -1.83 -0.99; O -1.66 -1.42 2.19; In -3.04 -0.36 0.69; Ga 0.11 -1.99 2.43; In 2.33 -0.29 -2.10; O 0.63 -0.27 3.10; O -2.30 1.44 1.81; O 1.30 1.47 -2.74", "its_own_atoms'_wavenumbers_cm⁻¹": [224, 184, 128], "trapped_electrons'_Kohn–Sham_level_from_the_conduction_edge_eV": {"r²SCAN": -0.05, "HSE06": -0.52, "DD-PBE0": -1.2, "HISS": -1.02, "HSE06, relaxed": -0.64}, "formation_energy_eV": {"r²SCAN": 3.68, "HSE06": 3.73, "DD-PBE0": 3.42, "HISS": 3.74, "HSE06, relaxed": 3.68}, "of_which_the_images'_correction_in_r²SCAN_eV": 0.07, "to_add_for_a_free_energy_eV": {"against": "1 bar of Cl₂ and 0.2 bar of O₂"}}], "between_the_charges'_forms_in_r²SCAN_Å": {"+1 and −1": 1.0}, "levels_from_the_conduction_edge_eV": {"(+1/−1)": {"r²SCAN": 0.84, "HSE06": 0.74, "DD-PBE0": 0.42, "HISS": 0.47, "HSE06, relaxed": 0.7}}, "stablest_of_these_charges_at_the_conduction_edge,_before_any_hop": {"r²SCAN": "+1", "HSE06": "+1", "DD-PBE0": "+1", "HISS": "+1", "HSE06, relaxed": "+1"}, "those_methods_agree_on_it": true, "formation_energy_of_this_site's_bare_vacancy,_before_any_settling_elsewhere,_by_charge_eV": {"+2": {"r²SCAN": 3.66, "HSE06": 3.76, "DD-PBE0": 4.42, "HISS": 4.85, "HSE06, relaxed": 3.8}, "0": {"r²SCAN": 4.08, "HSE06": 3.99, "DD-PBE0": 4.02, "HISS": 4.51, "HSE06, relaxed": 3.99}}, "energy_of_filling_it_from_½Cl₂,_with_electrons_at_the_conduction_edge_eV": {"from charge 0 to +1": {"r²SCAN": -2.09, "HSE06": -1.74, "DD-PBE0": -1.44, "HISS": -1.72, "HSE06, relaxed": -1.71}, "from charge +2 to +1": {"r²SCAN": -1.68, "HSE06": -1.5, "DD-PBE0": -1.85, "HISS": -2.06, "HSE06, relaxed": -1.52}}, "if_it_parts_into_that_vacancy_and_a_distant_ion": {"added_ions_compared_in_this_cell": 1, "formation_energy_of_the_lowest_at_−1_eV": {"r²SCAN": -0.22, "HSE06": -0.38, "DD-PBE0": -0.74, "HISS": -1.37, "HSE06, relaxed": -0.41}, "its_sum_with_the_neutral_vacancy's_eV": {"r²SCAN": 3.86, "HSE06": 3.61, "DD-PBE0": 3.27, "HISS": 3.14, "HSE06, relaxed": 3.58}, "that_sum_over_the_searched_form_at_−1_eV": {"r²SCAN": 0.18, "HSE06": -0.12, "DD-PBE0": -0.14, "HISS": -0.6, "HSE06, relaxed": -0.1}, "level_(+1/−1)_with_that_sum,_from_the_conduction_edge_eV": {"r²SCAN": 0.93, "HSE06": 0.68, "DD-PBE0": 0.35, "HISS": 0.17, "HSE06, relaxed": 0.65}}, "notes": ["At charge −1 the ion lies 1.9 Å from its site, so that form may be better seen as an added ion near a neutral vacancy.", "At charge −1, in r²SCAN, the highest filled level lies over the conduction edge or within 0.3 eV of it, so in a larger cell the band may take its electrons.", "In r²SCAN, HSE06, DD-PBE0, HISS and relaxed HSE06 it's a shallow donor here, unless the ion can leave its site behind, and this form at −1 is at most metastable."], "note_on_the_runs": "A run of rough relaxations has up to four, with the time of all and the steps of the longest.", "run_times": ["rough r²SCAN relaxations of a search, in our DFT code, 25 runs (180 atoms): 123 to 1,273 s each on 4 vCPUs (AMD EPYC, Intel Xeon).", "relaxations with a learned potential, and not DFT (180 atoms): 9 s on one shared H100.", "r²SCAN relaxation and single point, in our DFT code, 3 runs (180 atoms): 284 to 414 s each on 8 vCPUs (AMD EPYC, Intel Xeon).", "single points in HSE06, DD-PBE0, HISS, with the search for lower states, in our DFT code, 2 runs (180 atoms): 50 to 52 s each on one H100.", "HSE06 relaxation and single point, in our DFT code, 2 runs (180 atoms): 40 to 45 s each on one H100.", "r²SCAN force constants by finite differences, in our DFT code, 3 runs (180 atoms): 198 to 213 s each on 8 vCPUs (AMD EPYC).", "the molecule Cl₂ in each method, with its modes, in our DFT code (2 atoms): 215 s on 8 vCPUs (AMD EPYC 9755).", "the molecule O₂ in each method, in our DFT code (2 atoms): 43 s on one H200.", "rough r²SCAN relaxations of a search, in our DFT code (180 atoms): 38 s on 8 vCPUs (AMD EPYC).", "single points in HSE06, DD-PBE0, HISS, with the search for lower states, in our DFT code (180 atoms): 824 s on 16 vCPUs (AMD EPYC).", "HSE06 relaxation and single point, in our DFT code (180 atoms): 433 s on 16 vCPUs (AMD EPYC).", "single points in r²SCAN, HSE06, DD-PBE0, HISS, with the search for lower states, in our DFT code (180 atoms): 4,662 s on 32 vCPUs (Intel Xeon).", "single points in HSE06, with the search for lower states, in our DFT code (180 atoms): 46 s on one H100."]}